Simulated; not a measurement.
{"formula": "RbTl3Mn2Cl9", "space_group": "P-3m1", "property": "magnetic ordering temperature, exchange couplings and magnons", "method": {"name": "r²SCAN linear response, with a classical Monte Carlo", "program": "The DFT code and UppASD 6.0.2"}, "notes": ["These values belong to the calculated collinear order, which may well not be the real one, and another order would have others.", "The spins are turned slightly, with all the electrons free to relax, and the energy is mapped on E = −Σ J e·e over pairs of unit vectors, so a positive J favours parallel spins.", "The response leaves out the U with which the crystal was relaxed.", "The Curie–Weiss temperature is much rougher than an ordering temperature, and can have the wrong sign where couplings compete.", "A coupling's neighbours are the number of such pairs that an atom of its first site has, on average.", "The values leave out spin–orbit coupling.", "The remaining notes are on the crystal's structure and ground state.", "r²SCAN+U+rVV10 can choose the wrong magnetic order, or give one to a crystal that really has none."], "caution": "Some of these results are doubtful; see the notes after them.", "values": {"curie_temperature_K": 186, "mean_field_temperature_K": 414, "curie_weiss_temperature_K": 414, "model_keeps_the_order": true, "magnon_bandwidth_meV": 76, "spin_wave_stiffness_meV_Å2": 63, "exchange_stiffness_pJ_per_m": 0.51, "mean_spins_with_what_they_induce_μB": {"Mn": 4.5}, "chief_couplings": [{"pair": "Mn–Mn", "distance_Å": 5.11, "neighbours": 3, "J_meV": 29.2}, {"pair": "Mn–Mn", "distance_Å": 6.97, "neighbours": 6, "J_meV": 3.6}, {"pair": "Mn–Mn", "distance_Å": 10.93, "neighbours": 3, "J_meV": 0.06}, {"pair": "Mn–Mn", "distance_Å": 11.1, "neighbours": 6, "J_meV": -0.47}]}, "structure": {"cell": {"a": 6.968, "c": 10.555}, "sites": [["Rb", "1a", 0, 0, 0], ["Tl", "1b", 0, 0, 0.5], ["Tl", "2d", "1/3", "2/3", 0.2594], ["Mn", "2d", "1/3", "2/3", 0.6494], ["Cl", "3f", 0.5, 0, 0.5], ["Cl", "6i", 0.1661, 0.8339, 0.7653]], "relaxed_in": "r²SCAN+U+rVV10 (U = 1.7 eV on Mn)", "starting_structure": "a calculated one from the Alexandria database"}, "ground_state": {"method": "r²SCAN+U+rVV10", "program": "dft", "energy_above_hull_meV_per_atom": 86, "magnetic_order": "ferromagnetic", "kind_of_order_is_decided_in_this_method": false}, "notes_on_the_results": {"notes": ["An oxide or a halide without a gap is often a false metal, whose couplings can be far from the real crystal's.", "In this calculation it is a metal.", "All of one atom's couplings add up to: Mn +107 meV. The model fades them out between 12 and 24 Å, and each sum is of the faded ones, though the chief couplings are given whole.", "In the model this order is stable against every small turn, so no spiral, canting or other order lies lower.", "In one direction its order has next to no stiffness, since its layers or chains are hardly coupled or since couplings cancel, and a lone layer or chain of such spins never quite orders. So the Monte Carlo's figure is only an estimate: the temperature at which the order spreads across the finite sample that was simulated, or across one of its layers. Whether and where the real crystal orders would depend on its anisotropy and on quantum fluctuations, which are left out.", "The magnons are from linear spin-wave theory without anisotropy. Their stiffness is the geometric mean of three principal values that run from 4.1 to 250 meV Å². The higher magnons would be broadened by the electrons' spin flips.", "The response is on a k-mesh of 240 points, with a smearing of 0.1 eV.", "A metal's distant couplings converge slowly. In our test on 142 metals of up to 16 atoms, by the force theorem, a k-mesh 1.5 times as fine, with the couplings faded out by 36 Å, changed the mean-field temperature by a median 1%. It changed those stiffnesses and magnon speeds that we would give as values by a median 3%, and one in ten by over 14%, and it reversed the order's stability against small turns in 9 of the metals.", "The remaining notes are on the crystal's structure and ground state.", "The magnetic order is undecided, since the lowest states are too close to rank with confidence.", "The Mn ions lie on a symmetry axis and, by a rough count from the net moment, may have their d level partly filled, and no run started from a Jahn–Teller distortion that alternates from ion to ion. So r²SCAN+U+rVV10 could have missed a gap that needs such a distortion, or an order of the orbitals or charges.", "The ground state's Fermi level lies about 0.2 eV below a gap of about 2.9 eV, with 1 hole between them for every 15 atoms.", "The crystal comes out as a metal with its U, which suits insulators: a U favours moments, and an order of charges or orbitals that would open a gap can be missed."]}, "run_times": {"this_property": ["r²SCAN single point (15 atoms, 36 k-points, spin-polarised, light settings): 27 s on 4 vCPUs (Intel Xeon).", "r²SCAN single point with exchange couplings (15 atoms, 240 k-points, spin-polarised): 9.2 min on 4 vCPUs (Intel Xeon).", "UppASD, classical Heisenberg Monte Carlo temperature scan with the model's ground state and spin waves (2 spins and 253 couplings per cell, supercells of some thousands of spins): 4.6 min on 2 vCPUs (AMD EPYC).", "Together these used 48 vCPU-minutes."]}}